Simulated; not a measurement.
{"step": "CH3OH* + F* → CH3O* + HF*", "face": "Mo(321)", "about": "Part of a network of reactions for the thermal atomic layer deposition of Mo on itself. The slab was cut from the crystal at rev-vdW-DF2's lattice (a = 3.149 Å), and is 8.2 Å thick, with its lowest 45% of atoms held. It has narrow (110) terraces, between close-packed steps. In rev-vdW-DF2's tests of this slab with Cl, CO and an adatom, a finer k-mesh than the energies' moved an energy of adsorption by up to 0.02 eV (0.9%), a wider cell (where the site was the same) by 0.010 eV (0.5%), and more held layers by 0.007 eV (0.4%), where the percentages are of those energies' mean size.", "method": "Plane-wave PAW DFT in our DFT code. rev-vdW-DF2 made the structures and vibrations, from starts that learned potentials proposed, and r²SCAN+rVV10, optB88-vdW and RPBE are single points on those structures. optB88-vdW is close kin to rev-vdW-DF2, so their agreement shows little, and RPBE has no dispersion, so it binds large fragments too weakly. A star marks what is adsorbed. Each fragment is alone in its cell on a clean face, where a film that grows is crowded and rough. Energies are electronic, with no zero-point energy unless they say so. The slab is Mo66, with its lowest 30 atoms held, in a cell of 1.11 nm² by 25 Å, with a dipole correction. Its k-mesh is 2×2 shifted for structures and 3×3 for energies, which are extrapolated from a Gaussian smearing of 0.2 eV. Each energy had a search for lower electronic states. rev-vdW-DF2's also tested for a magnet, and the other methods have spin only where it found one. Wavenumbers are with the slab held still, so by the reduced mass the stretch of a bond to one of its atoms is too low, by up to about half where that atom is much the lighter. Reactants and products are each at their lowest found, and apart, from runs that aren't among those timed here. Atoms count as bonded within 1.22 times the sum of their covalent radii plus 0.1 Å, and hollows of different stacking aren't told apart.", "search": "The learned potential PET-MAD began 18 scans and 40 guesses with the bonds half made, and refined the lowest, which it also tried at 24 other places. Another learned potential climbed from 32 copies of the lowest tops. DFT tried 2 of the lowest paths, and a lower one may exist. Moves between sites and conformers are taken to be faster than the step. One calculator jumped between all these structures, which is the likely cause of any warning on its trajectory's energy.", "known_errors": ["Against 15 barriers of small molecules on Ru, Rh, Ir and NiAl, derived from measurements (three are those of functionals that match molecular beams, one of them RPBE), the mean absolute error was 0.41 eV (46% of the mean size) in rev-vdW-DF2, 0.50 (55%) in r²SCAN+rVV10, 0.35 (39%) in optB88-vdW and 0.16 (18%) in RPBE. On average rev-vdW-DF2 put the 7 from the gas 0.56 eV (77%) too low, the 5 splittings on the surface 0.29 eV (31%) too low and the 3 recombinations 0.28 eV (22%) too high. In rev-vdW-DF2, 29 differences between them of over 0.2 eV (0.87 on average) were 58% off, and 86% had the right sign. So rev-vdW-DF2 missed our pass mark (0.2 eV and 25%, with differences under 50% off and 85% right in sign). RPBE met it. Trends between faces are barely tested. No measured case had a halogen, a precursor or a large ligand, or was on Mo or a silicide.", "A random 162 steps were searched again on PET-MAD alone, about three times as hard and from another seed. In rev-vdW-DF2 its top was over 0.1 eV lower (about 14% of a typical barrier) in 24, and that much higher in 11. Only 10 of the lower ones were converged saddles that lead to the products, and those were at most 0.5 eV lower.", "As a test of the program alone, VASP made r²SCAN+rVV10 single points on the same structures for 1099 steps of smaller fragments without spin. Its barriers differed from our DFT code's by a mean 0.004 eV (0.6% of their mean size), and by at most 0.03."], "outcome": "The top is a saddle that was converged on DFT's forces, with a negative curvature along its mode. DFT relaxations from its two sides gave the structures before and after it. Those could stop at 0.05 eV/Å, so either may be a shelf and no true minimum.", "top_above_the_reactants_eV": {"rev-vdW-DF2": 0.75, "r²SCAN+rVV10": 0.82, "optB88-vdW": 0.75, "RPBE": 0.78, "range": "0.07 eV, 9% of their mean size (0.07 eV without RPBE)"}, "reaction_energy_eV": {"rev-vdW-DF2": 0.4, "r²SCAN+rVV10": 0.5, "optB88-vdW": 0.42, "RPBE": 0.39, "range": "0.11 eV, 26% of their mean size (0.10 eV without RPBE)", "signs": "agree"}, "rates": {"about": "By transition-state theory, at kT/h over the highest in free energy of the top and the two sides, with no tunnelling, diffusion or count of equivalent paths. Where two fragments meet, a constant is per site, and is to be multiplied by both coverages. The adsorbate's atoms vibrate harmonically on a rigid slab, with imaginary modes and those under 50 cm⁻¹ raised to that, which understates the entropy of what is loosely bound.", "°C": [200, 300, 400], "forward": {"rev-vdW-DF2_zero_point_change_to_the_top_eV": -0.1, "rev-vdW-DF2_prefactor_over_the_top_at_300_°C_per_s": "5.4e+12", "log10_rate_constant_per_s": {"rev-vdW-DF2": [5.8, 7.0, 7.9], "r²SCAN+rVV10": [5.0, 6.3, 7.3], "optB88-vdW": [5.8, 7.0, 7.9], "RPBE": [5.5, 6.7, 7.6], "range": [0.8, 0.7, 0.6], "range_without_RPBE": [0.8, 0.7, 0.6]}}, "backward": {"rev-vdW-DF2_zero_point_change_to_the_top_eV": -0.01, "rev-vdW-DF2_prefactor_over_the_top_at_300_°C_per_s": "1.7e+12", "log10_rate_constant_per_s": {"rev-vdW-DF2": [8.7, 9.3, 9.7], "r²SCAN+rVV10": [8.9, 9.5, 9.8], "optB88-vdW": [8.9, 9.5, 9.9], "RPBE": [8.3, 9.0, 9.4], "range": [0.6, 0.5, 0.5], "range_without_RPBE": [0.2, 0.2, 0.2]}}}, "in_rev-vdW-DF2": {"apart": {"CH3OH*": "O to 2 Mo", "F*": "F to 2 Mo", "CH3O*": "O to 2 Mo", "HF*": "F to 1 Mo"}, "along_the_path": {"before": {"eV_against_the_top_on_the_structures_mesh": -0.69, "parting_O5–H6_Å": 0.98, "forming_H6–F7_Å": 2.97, "bonded": "O to 2 Mo; F to 2 Mo"}, "top": {"eV_against_the_top_on_the_structures_mesh": 0.0, "parting_O5–H6_Å": 1.23, "forming_H6–F7_Å": 1.14, "bonded": "O to 2 Mo; F to 1 Mo"}, "after": {"eV_against_the_top_on_the_structures_mesh": -0.26, "parting_O5–H6_Å": 1.43, "forming_H6–F7_Å": 1.03, "bonded": "O to 2 Mo; F to 1 Mo"}}, "at_the_top": {"bonds_to_the_slab_Å": {"O5–Mo(s)": [2.19, 2.31], "F7–Mo(s)": [2.29]}, "own_bonds_Å": {"C1–H2": 1.1, "C1–H3": 1.1, "C1–H4": 1.1, "C1–O5": 1.45, "O5–H6": 1.23, "H6–F7": 1.14}, "bader_charge_e": -0.72, "bader_charges_e": {"C1": 0.43, "H2": 0.03, "H3": 0.03, "H4": 0.03, "O5": -1.15, "H6": 0.65, "F7": -0.74}, "work_function_eV": {"clean": 4.45, "with_it": 4.2}, "d_band_centre_of_the_bonded_atoms_when_clean_eV": -0.15, "largest_move_of_a_slab_atom_Å": 0.1, "wavenumbers_cm-1": "290i 67 74 83 91 182 208 309 519 781 948 1125 1134 1240 1419 1430 1435 1548 2928 3007 3020", "structure_Å": "C1 0.00 0.00 2.56; H2 0.26 0.83 1.88; H3 -0.62 0.36 3.39; H4 0.92 -0.46 2.94; O5 -0.75 -1.00 1.81; H6 -0.54 -2.12 2.26; F7 -0.09 -3.17 2.19; Mo(s) -1.99 -0.43 0.09; Mo(s) 0.06 -2.29 0.08"}}, "run_times": ["a search for a fragment's poses with the learned potential PET-MAD (72 atoms): 202 s on 16 vCPUs (Intel Xeon).", "a search for a step's saddles with the learned potential PET-MAD (73 atoms): 1,637 s on 16 vCPUs (Intel Xeon).", "rev-vdW-DF2 search for a saddle and its ends in our DFT code, with the learned potential PET-MAD choosing the steps, 2 runs (73 atoms): 393 to 1,407 s each on 16 vCPUs (AMD EPYC, Intel Xeon).", "rev-vdW-DF2 relaxation of a slab in our DFT code (66 atoms): 29 s on 16 vCPUs (AMD EPYC).", "rev-vdW-DF2 single point on a slab in our DFT code, with a search for lower electronic states, 3 runs (66 to 73 atoms): 16 to 310 s each on 16 vCPUs (AMD EPYC).", "r²SCAN+rVV10 single point on a slab in our DFT code, with a search for lower electronic states, 2 runs (66 to 73 atoms): 117 to 642 s each on 16 vCPUs (AMD EPYC, Intel Xeon).", "optB88-vdW single point on a slab in our DFT code, with a search for lower electronic states, 2 runs (66 to 73 atoms): 36 to 66 s each on 16 vCPUs (AMD EPYC).", "RPBE single point on a slab in our DFT code, with a search for lower electronic states, 2 runs (66 to 73 atoms): 34 to 98 s each on 16 vCPUs (AMD EPYC, Intel Xeon).", "searches for saddles and their ends with a learned potential, and not DFT (73 atoms): 52 s on one shared H100.", "rev-vdW-DF2 force constants of an adsorbate by finite differences in our DFT code, 2 runs (73 atoms): 308 to 536 s each on 16 vCPUs (AMD EPYC, Intel Xeon)."]}